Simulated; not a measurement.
{"formula": "CsErZnTe3", "space_group": "Cmcm", "property": "band gap under pressure", "method": {"name": "r²SCAN+rVV10, from cells of slightly less and more volume with the shape and atoms relaxed, at 0 K", "program": "our DFT code", "known_error": "In our tests of r²SCAN on nine mostly stiff crystals without moments, the gap's dE/d ln V was on average 1.0 eV from the measured one and its dE/dP 7 meV per GPa, though a soft crystal's error per GPa can be many times that; none of those tests used our PAW files with 4f in the core."}, "notes": ["With 4f held in the core, the band edges are those of the other electrons, and the real crystal may have a 4f level between them.", "The slopes leave out spin–orbit coupling, which can change them.", "The remaining notes are on the crystal's structure and ground state.", "Er is calculated as trivalent, with its 4f electrons held in the core, so their moment and levels are left out. Its PAW file is pslibrary's, regenerated with an added f projector that was set by agreement with VASP.", "The gap in r²SCAN+rVV10 is typically 20 to 30% too narrow, by our tests.", "With spin–orbit coupling a gap in r²SCAN+rVV10 is usually too narrow, so it needn't be nearer the real one than the gap without.", "The ground state's values with spin–orbit coupling are our DFT code's without it, plus the changes that VASP finds in r²SCAN, since our DFT code can't add it with our PAW files that hold 4f electrons in the core."], "caution": "Some of these results are doubtful; see the notes after them.", "values": {"gap_slope_with_pressure_meV_per_GPa": null, "gap_slope_with_log_volume_eV": null, "least_direct_gap_slope_with_log_volume_eV": 1.0, "hydrostatic_bulk_modulus_GPa": 22.3}, "structure": {"cell": {"a": 4.353, "b": 16.746, "c": 11.537}, "sites": [["Cs", "4c", 0, 0.2552, 0.25], ["Er", "4a", 0, 0, 0], ["Zn", "4c", 0, 0.5402, 0.25], ["Te", "4c", 0, 0.942, 0.25], ["Te", "8f", 0, 0.3779, 0.5555]], "relaxed_in": "r²SCAN+rVV10", "starting_structure": "a measured one from the Crystallography Open Database"}, "ground_state": {"method": "r²SCAN+rVV10", "program": "our DFT code", "energy_above_hull_meV_per_atom": 0, "band_gap_eV": 1.71, "band_gap_with_spin_orbit_eV": 1.48, "magnetic_order_without_4f_moments": "none"}, "notes_on_the_results": {"notes": ["With 2% less and more volume (steps of 0.02 in ln V), and the shape and atoms relaxed, the pressure changes by +0.47 and −0.42 GPa, which is a bulk modulus of 22.3 GPa. Each 1% of volume changes a by 0.22%, b by 0.58% and c by 0.20%.", "The r²SCAN+rVV10 gap changes by −41 meV when squeezed and by +19 meV when stretched. Those make no single slope, as the bottom of the conduction bands moves to another k-point when squeezed. The squeezed side alone gives a dE/d ln V of 2.05 eV and the stretched side 0.95, and neither counts as a result.", "The least direct gap changes by −21 meV when squeezed and by +19 meV when stretched, so its dE/d ln V is 1.00 eV and its dE/dP is −44.9 meV per GPa.", "A slope of under 1 eV in the volume is within the method's error, so even its sign is unsure.", "The remaining notes are on the crystal's structure and ground state.", "The ground state's band edges weren't searched for again with spin–orbit coupling, so its gap with that may be too wide."]}, "run_times": {"this_property": ["Our DFT code, r²SCAN+rVV10 relaxation in a fixed cell, 6 runs (12 atoms, 120 k-points): from 11 s (1 step) to 29 s (4 steps) on 16 vCPUs (AMD EPYC), summing to 2.2 min.", "Our DFT code, r²SCAN+rVV10 single point with band energies, 3 runs (12 atoms, 24 k-points, bands at 54 k-points): 11 to 14 s each on 16 vCPUs (AMD EPYC), summing to 39 s.", "Together these used 46 vCPU-minutes."]}}